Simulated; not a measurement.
{"property": "capture of carriers at a defect's level", "host": "monoclinic HfO₂", "formula": "HfO2", "space_group": "P2_1/c", "defect": "S on a site of O next to S on a site of O", "symbol": "S_O–S_O", "level": "(+1/0)", "lies_on": "site 2 of O's 2 kinds (3 Hf at a mean 2.08 Å in the crystal) and site 2 of O's 2 kinds (3 Hf at a mean 2.08 Å in the crystal)", "series": ["Capture at the levels of S_O–S_O in monoclinic HfO₂", "Capture at the (+1/0) level of S_O in monoclinic HfO₂, alone and with a neighbouring defect"], "method": "Every value is calculated by DFT, and not measured, in our plane-wave PAW DFT code. Each is under its method's name: the screened hybrid HSE06; DD-r²SCAN, which is r²SCAN with a share of 1/ε∞ = 0.22 of unscreened exact exchange; the middle-range hybrid HISS; or plain r²SCAN, whose gap is too narrow. The cell has 144 sites, on r²SCAN's lattice, with one mean-value k-point and smooth cutoffs centred on 510 eV (HSE06 and HISS) and 540 eV (DD-r²SCAN and r²SCAN). Each charge's start came from a search of many sites, shapes and spins in r²SCAN and HSE06, on an earlier build. HSE06 relaxed those starts. To find two states that a downhill path joins, one charge's structure is then given the other charge and relaxed. Each method relaxed both states at those spins, and followed each along the line through the minima, with closed shells kept unpolarised. Lower electronic states were searched for at both minima's structures, and not at the other points. The points take a looser SCF tolerance than the default, which moved a test's energy by under 0.2 meV. Where the carrier leaves its orbital on the defect, the difference of the two curves is extended as a straight line. Levels have Kumagai and Oba's correction (Phys. Rev. B 89, 195205), and count from that method's own band edges. The ions beyond the cell are added, as a second vibration that a point charge displaces, to the relaxation energies, Huang–Rhys factors, light, barriers and cross-sections. Cross-sections follow Alkauskas, Yan and Van de Walle (Phys. Rev. B 90, 075202), on each method's anharmonic curves. All take HSE06's electron–phonon coupling with the bands within 26 meV of the edge, uncorrected for the cell's charge, and a point charge's Sommerfeld factor at HSE06's harmonic mean mass. That analysis is by our own code. There is no spin–orbit coupling, dispersion term, vibrational entropy or narrowing of the gap by vibrations.", "lab_check": {"result": "This kind missed most of the marks that were set before it was compared with measurements. Only its levels passed. The figures are HSE06's, mostly for Si, Ge and GaN, and no gate oxide or silicon nitride was checked.", "levels": "Passed in HSE06 and DD-r²SCAN, and missed in the other two. 55 of 57 were found, and missed by 0.13 eV on average (10% of the gap), and by up to 0.67. DD-r²SCAN's missed by 0.13, HISS's by 0.18 and r²SCAN's by 0.28. Differences within a host missed by 0.14 eV, which is 90% of their mean size, though those over 0.2 eV had the right sign in 93% of pairs. The only three in oxides (Ga₂O₃ and ZnO) were all about 0.4 eV too shallow (34 to 71% of their depth). HSE06's gaps of GaN and AlN are 8% too narrow, and the other hybrids' 5 to 16% too wide. Oxides' gaps may be further off.", "relaxation_energies": "Missed. 20 were too large by 0.17 eV on average (53% of the measured mean), as an offset and not a factor, and the other hybrids' were larger still. In GaN about 0.07 eV of that comes from how the measured ones are defined. Changes within a host were good to 28%, and those over 0.1 eV had the right sign in 96% of pairs. Ten phonon energies were 37% too low, largely as they leave out the ions beyond the cell.", "light": "Missed. All 16 energies were too low, by 0.45 eV on average (17%; DD-r²SCAN's missed by 12% and HISS's by 11%) and by up to 1.3 in ZnO, though changes over 0.2 eV within a host all had the right sign. Ten widths in GaN were within 11% on average, but their order was unreliable.", "cross_sections": "Missed badly. 30 of 44 got a value. The 16 that release under three times their relaxation energy were off by a median factor of 10, and by up to 10⁵. The other 14 were off by a median factor of about 6,000, and by up to 10¹⁰ or more, nearly all too low, as were all 7 at attractive centres.", "barriers": "Missed. The cross-sections' own had a value for only 11, which missed by 0.02 eV on average, or as much as their size. Of the 16 classical barriers on the curves, 8 were under 0.1 eV, and the rest were 0.12 to 2.3 eV. So a high barrier or a small cross-section here doesn't show that the real capture is slow."}, "known_error": "A random sample, of 69 levels of 25 defects, was repeated in HSE06 in a cell about twice as large, at one k-point. In gaps over 2 eV the levels moved by 0.3% of the gap on average, the relaxation energies by 1.5% of their mean and the barriers by 5% of theirs. In narrower gaps those were 1.3%, 7% and 27%, the last mostly in a few cases. Cross-sections typically moved under twofold, but at worst by over 10⁵ (in Ge). By the later, fuller set of those repeats, about one in nine distances between the minima, and one in seven Huang–Rhys factors, moved by 10% or more. Searching 26 crossings in all coordinates changed their barriers by about 20% of their mean, and lowered 5 by over 0.1 eV. In a small cell, VASP's HSE06 repeated 172 sums of the two relaxation energies to 0.3% of their mean in the wider gaps, and to 0.5% in the narrower. In one more it ended in another electronic state, and was 55% higher. A barrier that rests on an extended curve is rough. Searching 61 defects again, with three times the random moves, found a lower state at 7 of their 183 stable charges (4%).", "definitions": "Q is the mass-weighted distance along the straight line from the higher charge's minimum (x = 0) to the lower's (x = 1). A charge's relaxation energy is its energy at the other's structure above its own minimum. Its phonon energy is from the cell's curvature along Q about that minimum, and its Huang–Rhys factor counts the phonons in its relaxation. A barrier on the curves is the least classical energy at which the two states meet, with the carrier at its band's edge. Tunnelling or a crossing off the line can make a real activation energy far lower, and a repulsive centre's field adds to it. Marcus's is (released − λ)²/4λ, for the mean relaxation energy λ, where the two are within twofold. A capture is inverted if it releases more than the final charge's relaxation energy. Light's energies are vertical ones, between the level and that band's edge. They're given where they lie in the gap and both charges keep the carrier on the defect, and don't show that it glows. A width is at half height, for a Gaussian. It takes one vibration along the line for all those in the cell, and so is narrower than they would give wherever soft and stiff ones both take part. A cross-section is for direct capture by many phonons alone, into one final structure, and is the coefficient over √(3kT/m), with the density-of-states mass. It leaves out capture through excited or hydrogen-like states, other vibrations, Auger capture and light, so a real one can be far larger. The carrier is taken to be in its band, though many oxides trap holes by themselves. A host's atom between the sites, with an empty site beside it, has sometimes just swung aside by about 1 Å, with its bonds whole. A small v is a vacancy.", "notes_with_values_in_HSE06_unless_they_name_another_method": ["In this host HSE06 traps a hole with no defect, about 0.11 eV from its band's edge. So a defect binds one only by as much as its level is deeper than that.", "Some of these results are doubtful; see the notes after them."], "band_gap_eV": {"HSE06": 5.72, "DD-r²SCAN": 6.58, "HISS": 6.58, "r²SCAN": 4.59}, "level_above_valence_band_eV": {"HSE06": 2.28, "DD-r²SCAN": 2.72, "HISS": 2.8, "r²SCAN": 1.61}, "distance_between_the_minima_u½Å": {"HSE06": 3.05, "DD-r²SCAN": 3.08, "HISS": 3.13, "r²SCAN": 2.91}, "longest_move_of_an_atom_Å": {"HSE06": 0.21, "DD-r²SCAN": 0.21, "HISS": 0.22, "r²SCAN": 0.19}, "part_of_each_relaxation_energy_from_ions_beyond_the_cell_eV": 0.28, "states": [{"charge": 1, "net_spin_μB": 1, "structure_in_HSE06": "One S lies 0.76 Å from a 3-fold site of O, with 4 Hf at 2.42 to 3.03 Å, 1 S at 2.55 Å and 7 O at 2.59 to 3.00 Å. One S lies 0.85 Å from a 3-fold site of O, with 4 Hf at 2.41 to 3.07 Å, 1 S at 2.55 Å and 7 O at 2.77 to 3.06 Å. Those two atoms are 2.55 Å apart. Only an atom's twelve nearest neighbours are counted, and others may be as near as the last.", "relaxation_energy_eV": {"HSE06": 1.01, "DD-r²SCAN": 1.05, "HISS": 1.1, "r²SCAN": 0.91}, "phonon_energy_meV": {"HSE06": 27, "DD-r²SCAN": 28, "HISS": 28, "r²SCAN": 26}, "Huang_Rhys_factor": {"HSE06": 30.0, "DD-r²SCAN": 31.0, "HISS": 33.0, "r²SCAN": 27.0}}, {"charge": 0, "net_spin_μB": 0, "structure_in_HSE06": "One S lies 0.92 Å from a 3-fold site of O, with 4 Hf at 2.43 to 2.90 Å, 7 O at 2.63 to 2.91 Å and 1 S at 2.92 Å. One S lies 0.73 Å from a 3-fold site of O, with 4 Hf at 2.39 to 3.06 Å, 7 O at 2.72 to 3.03 Å and 1 S at 2.92 Å. Those two atoms are 2.92 Å apart. Only an atom's twelve nearest neighbours are counted, and others may be as near as the last.", "relaxation_energy_eV": {"HSE06": 1.18, "DD-r²SCAN": 1.23, "HISS": 1.28, "r²SCAN": 1.08}, "phonon_energy_meV": {"HSE06": 28, "DD-r²SCAN": 28, "HISS": 28, "r²SCAN": 28}, "Huang_Rhys_factor": {"HSE06": 36.0, "DD-r²SCAN": 37.0, "HISS": 39.0, "r²SCAN": 32.0}}], "electron_capture": {"reaction": "S_O–S_O(+1) + e⁻ → S_O–S_O(0)", "centre": "attractive", "energy_released_eV": {"HSE06": 3.44, "DD-r²SCAN": 3.86, "HISS": 3.78, "r²SCAN": 2.98}, "barrier_rests_on_an_extended_curve_in": "HSE06", "Marcus's_barrier_eV": {"HSE06": 1.25, "DD-r²SCAN": 1.62, "HISS": 1.42, "r²SCAN": 0.98}, "emitted_light_eV": {"HSE06": 2.26, "DD-r²SCAN": 2.63, "HISS": 2.5, "r²SCAN": 1.89}, "its_width_at_0_K_eV": {"HSE06": 0.54, "DD-r²SCAN": 0.55, "HISS": 0.56, "r²SCAN": 0.52}, "absorbed_light_that_frees_the_carrier_eV": {"HSE06": 4.44, "DD-r²SCAN": 4.91, "HISS": 4.88, "r²SCAN": 3.89}, "doubts_on_the_cross_section": "An attractive centre often captures much faster through its hydrogen-like states.", "direct_multiphonon_cross_section_at_300_K_cm²": {"HSE06": 1e-24, "DD-r²SCAN": "under 1e-24", "HISS": "under 1e-24", "r²SCAN": 1.7e-22}, "in_HSE06": {"coupling_eV_per_u½Å": 0.0046, "coupling_taken_at": "S_O–S_O(0)", "Sommerfeld_factor_at_300_K": 10.0, "coefficient_at_300_K_cm³_per_s": 9.8e-18, "cross_section_cm²": {"150 K": "under 1e-24", "450 K": 4.3e-23}}}, "hole_capture": {"reaction": "S_O–S_O(0) + h⁺ → S_O–S_O(+1)", "centre": "neutral", "energy_released_eV": {"HSE06": 2.28, "DD-r²SCAN": 2.72, "HISS": 2.8, "r²SCAN": 1.61}, "Marcus's_barrier_eV": {"HSE06": 0.32, "DD-r²SCAN": 0.55, "HISS": 0.54, "r²SCAN": 0.09}, "emitted_light_eV": {"HSE06": 1.27, "DD-r²SCAN": 1.67, "HISS": 1.7, "r²SCAN": 0.69}, "its_width_at_0_K_eV": {"HSE06": 0.46, "DD-r²SCAN": 0.47, "HISS": 0.48, "r²SCAN": 0.45}, "absorbed_light_that_frees_the_carrier_eV": {"HSE06": 3.46, "DD-r²SCAN": 3.95, "HISS": 4.07, "r²SCAN": 2.69}, "doubts_on_the_cross_section": "With the coupling at S_O–S_O(0) instead, HSE06 gives 1.5e-22 cm².", "direct_multiphonon_cross_section_at_300_K_cm²": {"HSE06": 1e-19, "DD-r²SCAN": 1.6e-22, "HISS": 1.6e-22, "r²SCAN": 1.4e-16}, "its_range_among_the_hybrids_in_decades": 2.8, "in_HSE06": {"coupling_eV_per_u½Å": 0.014, "coupling_taken_at": "S_O–S_O(+1)", "Sommerfeld_factor_at_300_K": 1.0, "coefficient_at_300_K_cm³_per_s": 6.9e-13, "cross_section_cm²": {"150 K": 2.5e-20, "450 K": 4.9e-19}, "its_activation_energy_near_300_K_eV": 0.08}}, "agreement_between_methods": {"the_level_lies": {"in the gap's lower half": "HSE06, DD-r²SCAN, HISS and r²SCAN"}, "the_lower_barrier_on_the_curves_is": {"the hole's": "HSE06, DD-r²SCAN, HISS and r²SCAN"}, "the_electron's_capture_is": {"inverted": "HSE06, DD-r²SCAN, HISS and r²SCAN"}, "the_hole's_capture_is": {"inverted": "HSE06, DD-r²SCAN, HISS and r²SCAN"}, "range_of_λ_among_the_hybrids_as_percent_of_its_mean": 8}, "atoms_in_HSE06": {"orbital_that_takes_the_carrier": "By Löwdin's projections at x = 0.5 and one k-point, which can make like atoms differ, it has 45% on S1 (mostly p), 24% on S2 (mostly p) and 6% on Hf3 (mostly d), and 1% on the half of the atoms that is furthest from the defect.", "bonds_and_near_distances_that_change_most_Å_from_+1_to_0": ["S1–S2 2.55 → 2.92", "Hf8–S1 3.423 → 3.229", "Hf7–S1 3.267 → 3.086", "Hf1–O6 3.001 → 3.141", "Hf3–S2 2.549 → 2.414", "Hf6–S1 3.030 → 2.896", "Hf2–S2 3.437 → 3.523"], "columns": "atom | place at x = 0, in Å from the defect's middle | move to x = 1, in Å | moments at x = 0 and 1, in μB | Bader charges likewise", "nearest_atoms": ["S1 | 0.48 -1.18 -0.10 | 0.14 -0.15 -0.03 | 0.42 0.00 | -0.82 -1.16", "S2 | -0.48 1.18 0.10 | -0.06 0.17 -0.04 | 0.26 0.00 | -0.98 -1.18", "Hf1 | 1.88 0.84 -0.27 | -0.10 -0.03 0.01 | 0.03 0.00 | 2.57 2.57", "Hf2 | -1.78 -2.00 0.21 | 0.08 0.03 -0.02 | 0.01 0.00 | 2.68 2.68", "Hf3 | -1.62 3.44 0.32 | -0.01 0.04 0.00 | 0.08 0.00 | 2.70 2.67", "O1 | -0.50 -3.56 -0.40 | -0.07 -0.11 0.02 | 0.04 0.00 | -1.34 -1.35", "Hf4 | -1.02 1.09 -2.44 | -0.01 0.01 0.02 | 0.01 0.00 | 2.71 2.70", "Hf5 | 0.96 -1.50 2.44 | 0.01 -0.01 -0.03 | 0.01 0.00 | 2.72 2.71", "O2 | 0.87 0.33 -2.31 | -0.02 -0.01 0.01 | 0.00 0.00 | -1.36 -1.36", "O3 | 2.58 -0.30 1.43 | 0.00 0.00 0.01 | 0.00 0.00 | -1.41 -1.41", "O4 | -2.54 2.28 -1.38 | -0.07 0.02 -0.02 | 0.01 0.00 | -1.41 -1.41", "O5 | -0.89 2.84 2.28 | -0.03 0.04 0.04 | 0.01 0.00 | -1.35 -1.36", "Hf6 | 1.81 -1.42 -2.81 | -0.01 -0.01 0.04 | 0.01 0.00 | 2.77 2.76", "Hf7 | 3.64 -1.92 0.24 | -0.02 -0.01 0.00 | 0.01 0.00 | 2.77 2.77", "Hf8 | 1.35 -4.48 -0.20 | -0.01 0.01 0.00 | 0.01 0.00 | 2.77 2.78", "O6 | 4.73 1.75 -0.46 | 0.03 0.02 -0.01 | 0.00 0.00 | -1.37 -1.37"]}, "curves_in_HSE06": {"columns": "x | Q in u½Å | the cell's energy in eV above its own minimum, of S_O–S_O(+1) | of S_O–S_O(0). Brackets mark a point that the curve leaves out, as one charge's electrons are changing their state there or before it, and a dash one that wasn't obtained.", "points": ["-1.61 | -4.91 | 2.619 | (6.081)", "-1.22 | -3.71 | 1.420 | (4.575)", "-0.82 | -2.52 | 0.620 | 3.107", "-0.42 | -1.29 | 0.155 | 1.858", "0.00 | 0.00 | 0.000 | 0.895", "0.25 | 0.76 | 0.049 | 0.496", "0.50 | 1.52 | 0.191 | 0.217", "0.75 | 2.29 | 0.419 | 0.054", "1.00 | 3.05 | 0.725 | 0.000", "1.40 | 4.28 | 1.372 | 0.136", "1.85 | 5.64 | 2.299 | 0.597", "2.30 | 7.02 | 3.464 | 1.402", "2.78 | 8.46 | (4.807) | 2.607"]}, "host_crystal": {"primitive_cell_Å": ["5.1136 0.0000 -0.0068", "0.0000 5.1816 0.0000", "-0.8647 0.0000 5.2237"], "supercell_matrix": [[-1, 2, -1], [1, 2, 1], [2, -1, -1]], "nearest_image_Å": 12.4, "means_over_directions_in_r²SCAN": {"optical_permittivity": 4.55, "static_permittivity": 17.6, "mean_longitudinal_optical_phonon_meV": 83}, "masses_of_one_band_and_valley_in_HSE06": {"electron": {"density_of_states": 1.6, "harmonic_mean": 1.3}, "hole": {"density_of_states": 3.1, "harmonic_mean": 2.7}}}, "notes_on_the_results": {"notes_with_values_in_HSE06_unless_they_name_another_method": ["S_O–S_O(+1) is never the lowest charge (a negative U), by at least 0.20 eV: +2 and 0 are equal at 2.47 eV from the valence band's edge."]}, "run_times": ["HSE06 relaxation and search for lower electronic states in our DFT code, 3 runs (144 atoms): 33 to 36 s each on one H100.", "HSE06 in our DFT code: both charges' relaxations, the points of both curves, and the searches for lower electronic states (144 atoms): 265 s on one H100.", "HSE06 relaxation of the perfect supercell, and band edges in the primitive cell, in our DFT code (144 atoms): 19 s on one H200.", "HSE06 electron–phonon couplings with the band edges in our DFT code (144 atoms): 191 s on one H100.", "DD-r²SCAN in our DFT code: both charges' relaxations, the points of both curves, and the searches for lower electronic states (144 atoms): 343 s on one H100.", "DD-r²SCAN relaxation of the perfect supercell, and band edges in the primitive cell, in our DFT code (144 atoms): 17 s on one H200.", "HISS in our DFT code: both charges' relaxations, the points of both curves, and the searches for lower electronic states (144 atoms): 303 s on one H100.", "HISS relaxation of the perfect supercell, and band edges in the primitive cell, in our DFT code (144 atoms): 49 s on one H200.", "r²SCAN in our DFT code: both charges' relaxations, the points of both curves, and the searches for lower electronic states (144 atoms): 1,341 s on 32 vCPUs (AMD EPYC 9755).", "r²SCAN relaxation of the perfect supercell, and band edges in the primitive cell, in our DFT code (144 atoms): 20 s on 32 vCPUs (AMD EPYC)."]}